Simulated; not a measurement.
{"material": "I4/mmm KrF₂(112) on Pbam PbZrO₃(100)", "family": "junctions of semiconductors and insulators", "design": {"substrate": "PbZrO3", "film": "KrF2", "fit": 1}, "method": "One abrupt interface between two stoichiometric slabs in vacuum, at 0 K, with the film strained to the substrate. Indices are on the axes of each space group's standard setting. Each crystal was relaxed beforehand in r²SCAN+rVV10 in VASP. The learned potential PET-MAD ranked its faces and endings, and with D3 chose the arrangement, and but for magnetic metals and some other magnets set the film's thinning and inner displacements and each slab's far face, which DFT holds as they are. r²SCAN+rVV10 in our DFT code (PAW, 480 eV, dipole correction) relaxed up to 6 Å on each side of the interface, and the same atoms of each slab alone, for up to three pairs of endings. The values are those of the pair with the highest work of separation less the cost of its two cuts, which is the potential's less what the bare slabs gain in DFT. Band edges are those of the unstrained bulk crystals in HSE06, plus any spin–orbit shift from r²SCAN in VASP, lined up by the atoms' potentials in each slab's middle, and followed to the interface along any field there.", "check_against_measurements": {"summary": "The valence offsets were compared with published measurements on 103 pairs, whatever face was measured, and the conduction offsets on 40, many of them derived from measured gaps. They were 0.91 and 0.93 eV off (root mean square). Half of the valence offsets were within 0.38 eV, but 19 missed by over 1 eV, and the worst by 3.9 eV. Sorted afterwards, those with a face that is said to be made neutral by a partly filled plane, or with a warning of a field, did no better than predicting no change, and those with a gap of over 6 eV were about 1.2 eV off. The work and the dipole are unchecked. About a fifth of the library was added after this comparison: most of its magnets, ordered alloys and semimetals, every crystal of over 24 atoms, and those with Pr, Nd or a noble gas.", "properties": {"valence offset": {"bar": "missed, with a mean error in a change of 0.92 eV, against a bar of 0.35 and 1.76 for predicting no change", "least_change_taken_as_resolved": "0.95 eV"}, "conduction offset": {"bar": "missed, with a mean error in a change of 0.70 eV, against a bar of 0.35 and 1.42 for predicting no change", "least_change_taken_as_resolved": "0.95 eV"}}}, "known_limit": "Our DFT code often warns that a k-mesh, which is shifted off Γ, lacks the crystal's symmetry. For 107 bulk crystals with that warning, the HSE06 gaps were within 0.1 eV of VASP's. Its effect on the slabs is untested.", "warnings": ["Only those faces of PbZrO₃ that have small cells were tried, so it may have one of lower energy.", "Nothing tests how far the two crystals would react in time, or whether this interface could be grown. Other faces, endings or oxygen contents can give very different values."], "caution": "Some of these results are doubtful; see the notes after them.", "substrate": {"formula": "PbZrO3", "space_group": "Pbam", "lattice_lengths_A": [5.88, 11.804, 8.193], "face": "(100)", "cells_in_the_ending": 1, "outer_planes_before_relaxing": "PbO₂, PbZr₂ at 0.4 Å, O₆ at 1.7 Å, O₂ at 1.9 Å (the cut goes through a plane of Pb₂Zr₄O₂, and leaves it partly filled, with PbZr₂O₂)", "on_the_relaxed_bare_face": "each element's outermost atom lies at a depth of 0.0 Å for O, 0.6 Å for Zr and 0.8 Å for Pb", "hse06_gap_eV": 3.53, "r2scan_rvv10_gap_without_spin_orbit_coupling_eV": 3.12, "spin_orbit_coupling_included": true, "bare_ionisation_energy_eV": 5.5, "bare_electron_affinity_eV": 1.97}, "film": {"formula": "KrF2", "space_group": "I4/mmm", "lattice_lengths_A": [4.014, 4.014, 6.481], "face": "(112)", "cells_in_the_ending": 1, "outer_planes_before_relaxing": "F, Kr at 1.3 Å, F at 2.1 Å, F at 2.5 Å", "on_the_relaxed_bare_face": "each element's outermost atom lies at a depth of 0.0 Å for F and 1.3 Å for Kr", "note": "The lattice lengths are the unstrained crystal's, and the bare levels the strained film's.", "hse06_gap_eV": 4.64, "r2scan_rvv10_gap_without_spin_orbit_coupling_eV": 3.28, "spin_orbit_coupling_included": true, "bare_ionisation_energy_eV": 10.39, "bare_electron_affinity_eV": 5.75}, "fit": "4 cells of KrF₂(112) on 1 of PbZrO₃(100), with [11-1] along [001], in 96.7 Å² and 248 atoms; the film is strained by +4.0% and −4.9% in the plane and +1.4% along its normal", "values": {"valence_offset_eV": -1.15, "conduction_offset_eV": -0.05, "work_of_separation_J_per_m2": 2.56, "shortest_distance_across_A": 2.0, "interface_dipole_eV": 3.74, "alignment": "between types I and II, as the two conduction edges are nearly level"}, "standard_errors": {"work_of_separation_J_per_m2": 0.37, "valence_offset_eV": 0.83, "conduction_offset_eV": 0.83, "interface_dipole_eV": 0.7, "shortest_distance_across_A": 0.04}, "definitions": {"valence_offset_eV": "The film's valence edge less the substrate's.", "conduction_offset_eV": "The film's conduction edge less the substrate's.", "work_of_separation_J_per_m2": "The energy to part the interface into two relaxed slabs, with the film still strained.", "shortest_distance_across_A": "The shortest distance between an atom of the substrate and one of the film.", "interface_dipole_eV": "How far joining raises the film's levels against the substrate's, from where a common vacuum level puts them.", "standard_errors": "Rough allowances for tied endings, a field in a slab, charge in r²SCAN's bands or a semimetal's gap on the k-mesh. They aren't statistical, and leave out the method's own error."}, "search": ["the learned potential PET-MAD, with D3's dispersion, relaxed 32 placings of 2 pairs of endings, and has a work of separation of 0.98 J/m² for this one", "PbZrO₃ ends, before relaxing and in one cell of its face, in PbO₂, PbZr₂ at 0.4 Å, O₆ at 1.7 Å, O₂ at 1.9 Å (the cut goes through a plane of Pb₂Zr₄O₂, and leaves it partly filled, with PbZr₂O₂)", "KrF₂ ends, before relaxing and in one cell of its face, in F, Kr at 1.3 Å, F at 2.1 Å, F at 2.5 Å"], "other_endings": ["in the same DFT with PbZrO₃ ending in O₂, Pb₂Zr₂ at 0.4 Å, O₆ at 1.7 Å, O₂ at 1.9 Å (the cut goes through a plane of Pb₃Zr₄O₃, and leaves it partly filled, with Pb₂Zr₂O), which ranks 0.74 J/m² behind: valence offset −2.81 eV, conduction offset −1.70 eV, dipole +2.35 eV and work of separation 1.83 J/m², with a bare ionisation energy of 5.24 eV for PbZrO₃ and F–Zr nearest across (its joined cell's furthest atom, of F, moved 2.88 Å; less sure, for a rearranged joined cell, a rearranged bare slab and the start of a reaction or of mixing)", "another pair of endings ties with the first, in this ranking or in the potential's alone, so its values could have come first"], "bonding": "shortest distance across 2.00 Å (F–Zr, the film's atom first); contacts within 1.17 times their covalent radii and 0.7 Å of both atoms' shortest: F–Zr 5.2 per nm² at 2.00–2.37 Å, F–Pb 7.2 per nm² at 2.05–2.38 Å", "structure": {"cell_A": [[8.193, 0.0, 0.0], [0.0, 11.804, 0.0], [0.0, 0.0, 57.6]], "symbols": "O Pb O Zr Zr Pb O O O O O O O O O Pb Pb O Zr Zr Zr Zr O Pb Pb O O O O O O O O O O Pb Pb O Zr Zr Zr Zr O Pb Pb O O O O O O O O O O Pb Pb O Zr Zr Zr Zr O Pb Pb O O O O O O O O O O Pb Pb O Zr Zr Zr Zr O Pb Pb O O O O O O O O O O Pb Pb O Zr Zr Zr Zr O Pb Pb O O O O O O O O O O Pb Pb O Zr Zr Zr Zr O Pb Pb O O O O O O O O O Pb Zr Zr O Pb O F Kr F F Kr F F Kr F F Kr F F Kr F F Kr F F Kr F F Kr F F Kr F F Kr F F Kr F F Kr F F Kr F F Kr F F Kr F F Kr F F Kr F F Kr F F Kr F F Kr F F Kr F F Kr F F Kr F F Kr F F Kr F F Kr F F Kr F F Kr F F Kr F F Kr F F Kr F F Kr F F Kr F F Kr F F Kr F F Kr F", "substrate_atoms": 140, "positions_from_the_learned_potential_A": [[0.01, 1.38, 7.2], [8.18, 10.06, 7.87], [4.1, 1.5, 7.25], [2.04, 1.48, 7.79], [6.16, 1.47, 7.79], [4.09, 4.59, 8.06], [2.06, 3.02, 8.9], [6.14, 3.01, 8.91], [5.6, 5.87, 9.19], [2.59, 5.87, 9.19], [6.25, 11.74, 8.98], [1.96, 11.76, 9.0], [6.77, 8.96, 9.18], [1.41, 8.96, 9.17], [8.19, 4.58, 10.53], [4.1, 7.16, 10.34], [8.19, 7.52, 10.27], [4.1, 3.99, 10.54], [6.12, 10.35, 10.55], [2.07, 10.35, 10.55], [6.19, 4.46, 10.58], [2.0, 4.46, 10.58], [4.1, 9.98, 10.67], [8.19, 1.55, 10.82], [4.09, 1.71, 10.89], [0.0, 10.82, 10.96], [6.3, 2.72, 11.81], [1.9, 2.72, 11.81], [2.41, 11.7, 12.12], [5.79, 11.7, 12.12], [2.29, 5.88, 12.06], [5.9, 5.88, 12.06], [1.7, 8.87, 12.08], [6.49, 8.87, 12.08], [0.0, 1.11, 13.2], [4.1, 10.35, 13.21], [0.0, 10.28, 13.25], [4.1, 1.86, 13.34], [2.05, 7.37, 13.44], [6.14, 7.37, 13.44], [2.05, 1.47, 13.54], [6.14, 1.47, 13.54], [4.1, 7.76, 13.64], [0.0, 4.38, 13.73], [4.1, 4.45, 13.77], [0.0, 7.01, 13.79], [1.79, 3.09, 14.78], [6.41, 3.09, 14.78], [5.75, 5.9, 14.96], [2.44, 5.9, 14.96], [5.96, 0.0, 14.96], [2.23, 0.0, 14.96], [6.41, 8.72, 15.14], [1.79, 8.72, 15.14], [0.0, 4.79, 16.14], [4.1, 7.35, 16.15], [0.0, 7.42, 16.19], [4.1, 4.04, 16.28], [6.14, 10.34, 16.38], [2.05, 10.34, 16.38], [6.14, 4.43, 16.48], [2.05, 4.43, 16.48], [4.1, 9.95, 16.58], [0.0, 1.52, 16.67], [4.1, 1.45, 16.71], [0.0, 10.69, 16.73], [6.41, 2.82, 17.72], [1.79, 2.82, 17.72], [2.44, 0.0, 17.9], [5.75, 0.0, 17.9], [2.23, 5.9, 17.9], [5.96, 5.9, 17.9], [1.79, 8.99, 18.08], [6.41, 8.99, 18.08], [0.0, 1.11, 19.08], [4.1, 10.35, 19.09], [0.0, 10.28, 19.13], [4.1, 1.86, 19.22], [2.05, 7.37, 19.32], [6.14, 7.37, 19.32], [2.05, 1.47, 19.42], [6.14, 1.47, 19.42], [4.1, 7.76, 19.52], [0.0, 4.38, 19.61], [4.1, 4.45, 19.65], [0.0, 7.01, 19.67], [1.79, 3.09, 20.66], [6.41, 3.09, 20.66], [5.75, 5.9, 20.84], [2.44, 5.9, 20.84], [5.96, 0.0, 20.84], [2.23, 0.0, 20.84], [6.41, 8.72, 21.02], [1.79, 8.72, 21.02], [0.0, 4.79, 22.02], [4.1, 7.35, 22.03], [0.0, 7.42, 22.07], [4.1, 4.04, 22.16], [6.14, 10.34, 22.26], [2.05, 10.34, 22.26], [6.14, 4.43, 22.36], [2.05, 4.43, 22.36], [4.1, 9.95, 22.46], [0.01, 1.48, 22.66], [4.11, 1.4, 22.62], [0.01, 10.63, 22.51], [6.5, 2.93, 23.7], [1.67, 2.98, 23.76], [2.35, 0.17, 23.59], [5.84, 0.13, 23.63], [2.34, 6.04, 23.59], [5.85, 5.98, 23.64], [1.88, 9.11, 24.02], [6.36, 9.05, 23.95], [8.19, 0.96, 24.9], [4.06, 10.24, 25.12], [8.19, 10.22, 25.02], [4.09, 1.87, 25.02], [2.01, 7.31, 25.19], [6.21, 7.32, 25.19], [2.07, 1.41, 25.31], [6.12, 1.45, 25.3], [4.1, 7.91, 25.41], [0.05, 4.27, 25.8], [4.15, 4.44, 25.97], [0.02, 7.05, 25.06], [1.41, 2.67, 26.77], [6.7, 2.81, 26.67], [5.64, 5.93, 26.6], [2.55, 5.86, 26.55], [5.95, 11.74, 26.6], [2.31, 11.6, 26.46], [6.49, 8.67, 26.84], [1.77, 8.59, 26.9], [4.1, 7.48, 27.77], [6.24, 10.24, 27.91], [1.99, 10.18, 27.95], [4.14, 9.95, 27.8], [8.14, 1.71, 28.27], [0.06, 10.97, 28.09], [2.21, 11.35, 50.4], [0.88, 11.37, 49.06], [8.15, 8.43, 48.13], [7.74, 11.38, 47.7], [2.8, 8.4, 46.68], [1.76, 11.32, 45.72], [1.54, 8.37, 45.26], [0.48, 11.3, 44.3], [7.89, 8.33, 43.32], [7.41, 11.27, 42.88], [2.39, 8.32, 42.02], [1.47, 11.28, 41.16], [1.0, 8.32, 40.71], [0.07, 11.27, 39.85], [7.35, 8.33, 38.99], [2.77, 11.27, 38.55], [1.85, 8.32, 37.69], [0.93, 11.28, 36.83], [0.46, 8.32, 36.38], [7.76, 11.2, 35.5], [3.11, 8.2, 33.97], [2.37, 10.95, 34.11], [1.79, 8.01, 32.62], [0.59, 0.55, 33.01], [0.49, 7.71, 31.26], [7.98, 10.96, 31.52], [2.13, 9.51, 29.79], [2.21, 5.45, 50.4], [0.88, 5.47, 49.06], [8.15, 2.53, 48.13], [7.74, 5.48, 47.7], [2.8, 2.5, 46.68], [1.76, 5.42, 45.72], [1.54, 2.46, 45.26], [0.48, 5.4, 44.3], [7.89, 2.42, 43.32], [7.41, 5.37, 42.88], [2.39, 2.42, 42.02], [1.47, 5.38, 41.16], [1.0, 2.42, 40.71], [0.07, 5.37, 39.85], [7.35, 2.42, 38.99], [2.77, 5.37, 38.55], [1.85, 2.42, 37.69], [0.93, 5.38, 36.83], [0.46, 2.42, 36.38], [0.26, 5.39, 35.04], [1.73, 3.14, 33.62], [3.68, 5.33, 33.24], [1.82, 2.8, 31.81], [2.72, 5.86, 30.56], [1.78, 2.4, 29.85], [1.28, 5.41, 29.43], [4.0, 3.93, 28.44], [6.31, 11.35, 50.4], [4.98, 11.37, 49.06], [4.06, 8.43, 48.13], [3.64, 11.38, 47.7], [6.89, 8.4, 46.68], [5.85, 11.32, 45.72], [5.63, 8.37, 45.26], [4.58, 11.3, 44.3], [3.79, 8.33, 43.32], [3.31, 11.27, 42.88], [6.49, 8.32, 42.02], [5.57, 11.28, 41.16], [5.09, 8.32, 40.71], [4.17, 11.27, 39.85], [3.25, 8.33, 38.99], [6.87, 11.27, 38.55], [5.95, 8.32, 37.69], [5.03, 11.28, 36.83], [4.55, 8.32, 36.38], [3.7, 11.15, 35.46], [6.91, 8.14, 33.91], [6.42, 11.17, 34.15], [5.84, 7.83, 32.36], [4.27, 2.23, 32.85], [4.79, 7.42, 30.78], [4.04, 11.46, 31.4], [6.26, 9.81, 29.85], [6.31, 5.45, 50.4], [4.98, 5.47, 49.06], [4.06, 2.53, 48.13], [3.64, 5.48, 47.7], [6.89, 2.5, 46.68], [5.85, 5.42, 45.72], [5.63, 2.46, 45.26], [4.58, 5.4, 44.3], [3.79, 2.42, 43.32], [3.31, 5.37, 42.88], [6.49, 2.42, 42.02], [5.57, 5.38, 41.16], [5.09, 2.42, 40.71], [4.17, 5.37, 39.85], [3.25, 2.42, 38.99], [6.87, 5.37, 38.55], [5.95, 2.42, 37.69], [5.03, 5.38, 36.83], [4.55, 2.42, 36.38], [4.35, 5.28, 35.04], [6.53, 2.92, 34.47], [7.85, 5.41, 33.21], [6.78, 2.59, 32.63], [6.71, 5.22, 30.87], [7.11, 2.24, 30.68], [5.39, 4.58, 29.69], [8.01, 4.84, 28.28]], "relaxed_positions_A": [[0.01, 1.38, 7.2], [8.18, 10.06, 7.87], [4.1, 1.5, 7.25], [2.04, 1.48, 7.79], [6.16, 1.47, 7.79], [4.09, 4.59, 8.06], [2.06, 3.02, 8.9], [6.14, 3.01, 8.91], [5.6, 5.87, 9.19], [2.59, 5.87, 9.19], [6.25, 11.74, 8.98], [1.96, 11.76, 9.0], [6.77, 8.96, 9.18], [1.41, 8.96, 9.17], [8.19, 4.58, 10.53], [4.1, 7.16, 10.34], [8.19, 7.52, 10.27], [4.1, 3.99, 10.54], [6.12, 10.35, 10.55], [2.07, 10.35, 10.55], [6.19, 4.46, 10.58], [2.0, 4.46, 10.58], [4.1, 9.98, 10.67], [8.19, 1.55, 10.82], [4.09, 1.71, 10.89], [0.0, 10.82, 10.96], [6.3, 2.72, 11.81], [1.9, 2.72, 11.81], [2.41, 11.7, 12.12], [5.79, 11.7, 12.12], [2.29, 5.88, 12.06], [5.9, 5.88, 12.06], [1.7, 8.87, 12.08], [6.49, 8.87, 12.08], [0.0, 1.11, 13.2], [4.1, 10.35, 13.21], [0.0, 10.28, 13.25], [4.1, 1.86, 13.34], [2.05, 7.37, 13.44], [6.14, 7.37, 13.44], [2.05, 1.47, 13.54], [6.14, 1.47, 13.54], [4.1, 7.76, 13.64], [0.0, 4.38, 13.73], [4.1, 4.45, 13.77], [0.0, 7.01, 13.79], [1.79, 3.09, 14.78], [6.41, 3.09, 14.78], [5.75, 5.9, 14.96], [2.44, 5.9, 14.96], [5.96, 0.0, 14.96], [2.23, 0.0, 14.96], [6.41, 8.72, 15.14], [1.79, 8.72, 15.14], [0.0, 4.79, 16.14], [4.1, 7.35, 16.15], [0.0, 7.42, 16.19], [4.1, 4.04, 16.28], [6.14, 10.34, 16.38], [2.05, 10.34, 16.38], [6.14, 4.43, 16.48], [2.05, 4.43, 16.48], [4.1, 9.95, 16.58], [0.0, 1.52, 16.67], [4.1, 1.45, 16.71], [0.0, 10.69, 16.73], [6.41, 2.82, 17.72], [1.79, 2.82, 17.72], [2.44, 0.0, 17.9], [5.75, 0.0, 17.9], [2.23, 5.9, 17.9], [5.96, 5.9, 17.9], [1.79, 8.99, 18.08], [6.41, 8.99, 18.08], [0.0, 1.11, 19.08], [4.1, 10.35, 19.09], [0.0, 10.28, 19.13], [4.1, 1.86, 19.22], [2.05, 7.37, 19.32], [6.14, 7.37, 19.32], [2.05, 1.47, 19.42], [6.14, 1.47, 19.42], [4.1, 7.76, 19.52], [0.0, 4.38, 19.61], [4.1, 4.45, 19.65], [0.0, 7.01, 19.67], [1.79, 3.09, 20.66], [6.41, 3.09, 20.66], [5.75, 5.9, 20.84], [2.44, 5.9, 20.84], [5.96, 0.0, 20.84], [2.23, 0.0, 20.84], [6.41, 8.72, 21.02], [1.79, 8.72, 21.02], [0.0, 4.79, 22.02], [4.1, 7.35, 22.03], [0.0, 7.42, 22.07], [4.1, 4.04, 22.16], [6.14, 10.34, 22.26], [2.05, 10.34, 22.26], [6.14, 4.43, 22.36], [2.05, 4.43, 22.36], [4.1, 9.95, 22.46], [-0.0, 1.58, 22.45], [4.15, 1.6, 22.69], [0.0, 10.85, 22.53], [6.28, 2.68, 23.59], [1.9, 2.7, 23.52], [2.38, -0.37, 24.15], [5.66, -0.01, 23.7], [2.24, 6.0, 23.73], [5.89, 6.0, 23.69], [1.36, 8.86, 23.69], [6.66, 9.02, 23.98], [8.25, 0.74, 24.72], [4.26, 10.62, 24.99], [8.25, 10.36, 24.77], [4.14, 1.39, 25.21], [2.13, 7.52, 25.08], [6.13, 7.38, 25.23], [1.98, 1.61, 25.41], [6.29, 1.52, 25.39], [4.04, 8.29, 24.98], [0.54, 4.82, 26.2], [3.96, 4.66, 26.78], [-0.05, 6.73, 25.4], [2.41, 3.43, 26.42], [8.21, 2.82, 25.8], [5.33, 6.11, 26.62], [2.29, 6.14, 26.64], [6.48, 11.08, 25.84], [1.85, 12.33, 27.04], [6.28, 8.61, 26.96], [1.38, 9.34, 26.2], [4.46, 7.58, 28.69], [6.27, 10.41, 27.79], [1.87, 10.49, 27.77], [4.02, 10.47, 27.07], [7.97, 2.49, 29.11], [-0.04, 10.61, 28.31], [2.0, 11.41, 50.54], [0.67, 11.42, 49.19], [7.94, 8.49, 48.27], [7.53, 11.43, 47.83], [2.59, 8.45, 46.82], [1.55, 11.38, 45.86], [1.33, 8.42, 45.4], [0.27, 11.35, 44.44], [7.68, 8.38, 43.46], [7.2, 11.32, 43.01], [2.18, 8.38, 42.15], [1.26, 11.33, 41.29], [0.79, 8.37, 40.85], [-0.13, 11.33, 39.99], [7.14, 8.38, 39.13], [2.57, 11.32, 38.68], [1.64, 8.38, 37.82], [0.72, 11.33, 36.96], [0.25, 8.37, 36.52], [7.55, 11.1, 35.67], [2.69, 8.57, 34.63], [2.04, 11.56, 34.38], [1.41, 8.6, 33.24], [-0.25, 1.64, 33.87], [0.14, 8.67, 31.81], [7.81, 11.66, 31.36], [2.64, 9.34, 29.22], [2.0, 5.5, 50.54], [0.67, 5.52, 49.19], [7.94, 2.58, 48.27], [7.53, 5.53, 47.83], [2.59, 2.55, 46.82], [1.55, 5.48, 45.86], [1.33, 2.52, 45.4], [0.27, 5.45, 44.44], [7.68, 2.48, 43.46], [7.2, 5.42, 43.01], [2.18, 2.47, 42.15], [1.26, 5.43, 41.29], [0.79, 2.47, 40.85], [-0.13, 5.42, 39.99], [7.14, 2.48, 39.13], [2.57, 5.42, 38.68], [1.64, 2.47, 37.82], [0.72, 5.43, 36.96], [0.25, 2.47, 36.52], [0.4, 5.58, 35.09], [1.92, 3.19, 34.23], [3.05, 5.77, 33.61], [1.77, 3.05, 32.41], [4.08, 4.93, 28.81], [1.69, 2.81, 30.41], [1.64, 6.27, 30.36], [5.66, 3.29, 26.4], [6.1, 11.41, 50.54], [4.77, 11.42, 49.19], [3.85, 8.49, 48.27], [3.43, 11.43, 47.83], [6.69, 8.45, 46.82], [5.65, 11.38, 45.86], [5.43, 8.42, 45.4], [4.37, 11.35, 44.44], [3.58, 8.38, 43.46], [3.11, 11.32, 43.01], [6.28, 8.38, 42.15], [5.36, 11.33, 41.29], [4.88, 8.37, 40.85], [3.96, 11.33, 39.99], [3.04, 8.38, 39.13], [6.66, 11.32, 38.68], [5.74, 8.38, 37.82], [4.82, 11.33, 36.96], [4.34, 8.37, 36.52], [3.43, 11.44, 35.67], [6.48, 7.64, 34.35], [6.2, 10.87, 34.34], [5.86, 7.2, 32.65], [4.34, 2.64, 33.33], [5.19, 6.94, 30.71], [3.98, 10.85, 32.01], [5.39, 9.69, 29.46], [6.1, 5.5, 50.54], [4.77, 5.52, 49.19], [3.85, 2.58, 48.27], [3.43, 5.53, 47.83], [6.69, 2.55, 46.82], [5.65, 5.48, 45.86], [5.43, 2.52, 45.4], [4.37, 5.45, 44.44], [3.58, 2.48, 43.46], [3.11, 5.42, 43.01], [6.28, 2.47, 42.15], [5.36, 5.43, 41.29], [4.88, 2.47, 40.85], [3.96, 5.42, 39.99], [3.04, 2.48, 39.13], [6.66, 5.42, 38.68], [5.74, 2.47, 37.82], [4.82, 5.43, 36.96], [4.34, 2.47, 36.52], [3.92, 5.57, 35.31], [6.13, 4.93, 33.99], [8.48, 5.76, 33.19], [6.14, 2.2, 33.61], [7.14, 3.27, 30.83], [6.23, 0.96, 27.51], [4.49, 1.87, 29.82], [8.05, 4.68, 28.2]], "largest_force_eV_per_A": 0.066}, "notes_on_the_results": {"warnings": ["PbZrO₃'s bare levels, and so the dipole, are those of its partly filled plane, and may be far from a real surface's. So may the line-up, where the crystals hardly bond.", "The joined cell has rearranged, moving an atom of O in PbZrO₃ by 2.0 Å and an atom of F in KrF₂ by 5.9 Å, and another search could end elsewhere.", "The crystals have begun to react or mix, and the values include that. These atoms have lost at least half of their shortest bonds to their own crystal, and are bonded to the other: 1 Pb of PbZrO₃ (from O to F), 4 F of KrF₂ (from Kr to Zr) and 3 F of KrF₂ (from Kr to Pb).", "In the joined cell, through much of the slab of KrF₂, some distances between neighbours have changed by about 0.3 Å beyond any strain, so it may no longer have the structure that is named.", "KrF₂ relaxed to a volume 8% under that of the measured structure from which it started."]}, "run_times": ["structure search with the learned potential PET-MAD and D3 (248 atoms): 990 s on 16 vCPUs (Intel Xeon).", "r²SCAN+rVV10 potentials and edges of a bulk crystal in our DFT code, 2 runs (3 to 40 atoms): 4 to 16 s each on 16 vCPUs (AMD EPYC, Intel Xeon).", "HSE06 band edges of a bulk crystal in our DFT code (40 atoms): 50 s on 60 vCPUs (AMD EPYC).", "HSE06 band edges of a bulk crystal in our DFT code (3 atoms): 5 s on 16 vCPUs (AMD EPYC).", "r²SCAN+rVV10 relaxation of a slab in our DFT code, 8 runs (108 to 248 atoms): 135 to 3,798 s each on 16 vCPUs (AMD EPYC, Intel Xeon).", "r²SCAN+rVV10 single point of a slab in our DFT code, 2 runs (248 atoms): 181 to 211 s each on 60 vCPUs (Intel Xeon).", "r²SCAN+rVV10 single point of a slab in our DFT code, 3 runs (108 to 140 atoms): 55 to 120 s each on 16 vCPUs (AMD EPYC)."]}